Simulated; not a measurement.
{"formula": "Cs2CuScCl6", "space_group": "Fm-3m", "property": "Bader charges", "method": {"name": "r²SCAN+rVV10, with Bader's analysis of the density", "program": "our DFT code", "known_error": "In our tests on over 100 crystals, our DFT code's and VASP's mean charges of an element differed by 0.01 e in the median, and by about 0.3 e at most, in perchlorates, where our DFT code's match a calculation with all the electrons."}, "notes": ["A Bader charge is not an oxidation state: in a salt it's usually smaller, and in an alloy it also counts how the atoms share the space.", "Our own script averages the atoms' charges, and gives any maximum of the density on a bond between two like atoms of a non-metal or metalloid to those atoms.", "The remaining notes are on the crystal's structure and ground state.", "r²SCAN binds monovalent Cu in halides too weakly against divalent Cu and the metal, by 0.3 to 0.5 eV for each Cu atom in our tests against measurement. So it makes the real CuCl, CuBr and CuI unstable, and halides with less Cu too stable.", "r²SCAN+rVV10 puts Cu's and Ag's filled d levels too high, so such a compound's gap is typically 1 to 2 eV too narrow, and can close."], "structure": {"cell": {"a": 10.089}, "sites": [["Cs", "8c", 0.25, 0.25, 0.25], ["Cu", "4a", 0, 0, 0], ["Sc", "4b", 0.5, 0.5, 0.5], ["Cl", "24e", 0.252, 0, 0]], "relaxed_in": "r²SCAN+rVV10", "starting_structure": "a calculated one from the Open Quantum Materials Database"}, "values": {"mean_charges_e": {"Cs": 0.87, "Cu": 0.75, "Sc": 1.99, "Cl": -0.74}, "mean_basin_volumes_Å3": {"Cs": 33.6, "Cu": 12.4, "Sc": 9.7, "Cl": 27.9}}, "ground_state": {"method": "r²SCAN+rVV10", "program": "our DFT code", "energy_above_hull_meV_per_atom": 23, "magnetic_order": "none"}, "run_times": {"this_property": ["Our DFT code, r²SCAN+rVV10 single point with Bader charges (10 atoms, 6×6×6 k-mesh): 27 s on 4 vCPUs (Intel Xeon)."]}}